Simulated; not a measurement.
{"formula": "Rb2KSn2Cl7", "space_group": "C2/m", "property": "effective masses", "method": {"name": "r²SCAN+rVV10 without spin–orbit coupling or phonons, as the bare bands' conductivity masses, averaged over each edge's carriers at 300 K", "program": "The DFT code and BoltzTraP2 26.3.1", "known_error": "In our tests against HSE06 with spin–orbit coupling, r²SCAN's mean masses were 8% off for the electrons of 12 semiconductors and 13% off for the holes of nine, which were mostly too light."}, "notes": ["A carrier's mass is the harmonic mean over directions.", "The distance to the next band is the least at one k-point, among the states within 0.1 eV of the edge.", "Spin–orbit coupling on its heavy atoms can change the masses markedly.", "Coordinates of k are in the reciprocal axes of the conventional cell.", "The remaining notes are on the crystal's structure and ground state.", "The gap of a halide in r²SCAN+rVV10 is typically 25 to 35% too narrow, by our tests.", "With spin–orbit coupling a gap in r²SCAN+rVV10 is usually too narrow, so it needn't be nearer the real one than the gap without."], "caution": "The crystal's structure or ground state is in some doubt; see the notes after the results.", "structure": {"cell": {"a": 6.725, "b": 8.865, "c": 14.295, "beta": 107.44}, "sites": [["Rb", "4i", 0.1673, 0, 0.361], ["K", "2a", 0, 0, 0], ["Sn", "4i", 0.3945, 0, 0.7962], ["Cl", "2b", 0, 0.5, 0], ["Cl", "4i", 0.3158, 0, 0.5957], ["Cl", "8j", 0.1885, 0.3088, 0.8121]], "relaxed_in": "r²SCAN+rVV10", "starting_structure": "a calculated one from the Alexandria database"}, "values": {"electron_mass_mₑ": 0.73, "electron_masses_by_direction_mₑ": {"along b": 0.31, "at 20° from a": 2.0, "at 20° from the normal to the ab plane": 3.3}, "electron_density_of_states_mass_mₑ": 2.2, "effective_density_of_conduction_states_at_300_K_per_cm3": 8.3e+19, "conduction_bottom_at": "near k = (0, 0.71, 0)", "distance_to_the_next_conduction_band_eV": 0.04, "hole_mass_mₑ": 1.3, "hole_masses_by_direction_mₑ": {"at 5° from the normal to the ab plane": 0.97, "at 5° from a": 1.2, "along b": 2.2}, "hole_density_of_states_mass_mₑ": 1.6, "effective_density_of_valence_states_at_300_K_per_cm3": 5.2e+19, "valence_top_at": "zone-boundary point k = (0, 1, 0)", "distance_to_the_next_valence_band_eV": 0.51}, "ground_state": {"method": "r²SCAN+rVV10", "program": "dft", "energy_above_hull_meV_per_atom": 76, "magnetic_order": "none"}, "notes_on_the_results": {"notes": ["The remaining notes are on the crystal's structure and ground state.", "The crystal's relaxation moved far from the starting structure."]}, "run_times": {"this_property": ["r²SCAN+rVV10 single point with band energies, 6 runs (12 atoms, 24 k-points): from 11 s (bands at 44 k-points) to 22 s (bands at 320 k-points) on 16 vCPUs (Intel Xeon), summing to 96 s.", "r²SCAN+rVV10 single point with band energies (12 atoms, 24 k-points, bands at 2 k-points): 9 s on 4 vCPUs (Intel Xeon).", "BoltzTraP2, band interpolation and Boltzmann transport (12 atoms, 3 bands, 765 irreducible k-points): 22 s on 4 vCPUs (Intel Xeon).", "Together these used 28 vCPU-minutes."]}}